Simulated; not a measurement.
{"formula": "Ni3Pt12Al", "space_group": "P4/mmm", "property": "relaxed structure and formation energy", "method": {"name": "r²SCAN", "program": "our DFT code", "known_error": "On magnetic metals in our tests, it missed measured formation enthalpies by 0.08 eV per atom and volumes by 2% on average. Its competing phases and elements may have used any of our builds. Put on one zero, their energies agreed within 0.13 meV per atom in nine of ten, but about one magnetic run in fifty ended in another state."}, "notes": ["A learned potential took the relaxation's first steps, and DFT finished it. No distortion of lower symmetry was looked for, except any that an order of spins or orbitals brings, so the crystal may be unstable against one.", "The values with spin–orbit coupling rest on a further run, with no atom moved and the spins started along c. All the others leave it out. In our tests on six compounds, our DFT code and VASP differed by 0.01 eV per atom on average in the coupling's effect on the formation energy.", "The hull is built from a list of measured and predicted phases of these elements, in the same method. Most of those were relaxed by a learned potential and then loosely by DFT, which in a few left the potential's cell as it was.", "In our tests the cohesive energies of 22 transition metals missed by 0.4 eV per atom on average, and a compound carries its elements' errors in proportion.", "The states at the Fermi level are averaged over about 0.1 eV.", "A label such as Ni1 counts that element's sites, in the structure's order.", "The formation energy is relative to ferromagnetic fcc Ni, fcc Pt and fcc Al.", "Our list of phases has no other structure of this formula, so none was compared.", "r²SCAN can give a metal moments that are too large, or that the real one lacks, and can choose the wrong order."], "values": {"formation_energy_eV_per_atom": -0.238, "energy_above_hull_meV_per_atom": 22, "cohesive_energy_eV_per_atom": 5.6, "band_gap_eV": 0.0, "states_at_fermi_level_per_eV_per_atom": 1.23, "unenhanced_sommerfeld_coefficient_mJ_per_K2_per_mol_of_atoms": 2.89, "density_g_per_cm3": 18.34, "volume_Å3_per_atom": 14.39, "magnetic_order": "antiferromagnetic", "kind_of_order_is_decided_in_this_method": true, "net_moment_μB_per_formula_unit": 0.0, "formation_energy_with_spin_orbit_eV_per_atom": -0.223, "band_gap_with_spin_orbit_eV": 0.0, "states_at_fermi_level_with_spin_orbit_per_eV_per_atom": 1.23, "dimensions_of_bonding": 3, "is_polar": false, "nearest_neighbours_Å": {"Ni–Pt": 2.71, "Pt–Pt": 2.72, "Pt–Al": 2.73}, "neighbours": {"Ni1 and Ni2": "12 Pt at 2.71 to 2.75 Å [cuboctahedron]", "Pt1, Pt3 and Pt4": "8 Pt at 2.72 to 2.73 Å and 4 Ni at 2.71 to 2.73 Å [cuboctahedron]", "Pt2": "4 Al at 2.73 Å and 8 Pt at 2.74 Å [cuboctahedron]", "Pt5": "8 Pt (6 at 2.73 and 2 at 2.74 Å), 2 Al at 2.74 Å and 2 Ni at 2.75 Å [cuboctahedron]", "Al": "12 Pt (4 at 2.73 and 8 at 2.74 Å) [cuboctahedron]"}, "shortest_distances_of_other_pairs_Å": {"Ni–Ni": 3.82, "Al–Al": 3.86, "Ni–Al": 3.9}, "lowest_mixture_of_other_formulas": [{"formula": "Ni2Pt7", "space_group": "P-31m", "share_of_atoms": 0.562, "formation_energy_eV_per_atom": -0.093, "structure_is_from": "Alexandria"}, {"formula": "Pt3Al", "space_group": "P4/mbm", "share_of_atoms": 0.25, "formation_energy_eV_per_atom": -0.736, "structure_is_from": "the Materials Project"}, {"formula": "NiPt2", "space_group": "I4/mmm", "share_of_atoms": 0.188, "formation_energy_eV_per_atom": -0.125, "structure_is_from": "Alexandria"}], "energy_above_that_mixture_meV_per_atom": 22}, "structure": {"cell": {"a": 3.864, "c": 15.425}, "sites": [["Ni", "1a", 0, 0, 0], ["Ni", "2g", 0, 0, 0.2475], ["Pt", "1c", 0.5, 0.5, 0], ["Pt", "1d", 0.5, 0.5, 0.5], ["Pt", "2h", 0.5, 0.5, 0.2491], ["Pt", "4i", 0, 0.5, 0.1242], ["Pt", "4i", 0, 0.5, 0.3739], ["Al", "1b", 0, 0, 0.5]], "relaxed_in": "r²SCAN", "before_relaxation": {"source": "a calculated one from the Alexandria database", "space_group": "P4/mmm", "cell": {"a": 3.891, "c": 15.599}, "sites": [["Ni", "1a", 0, 0, 0], ["Ni", "2g", 0, 0, 0.2471], ["Pt", "1c", 0.5, 0.5, 0], ["Pt", "1d", 0.5, 0.5, 0.5], ["Pt", "2h", 0.5, 0.5, 0.2494], ["Pt", "4i", 0, 0.5, 0.1242], ["Pt", "4i", 0, 0.5, 0.3742], ["Al", "1b", 0, 0, 0.5]]}}, "notes_on_the_results": {"notes": ["The relaxed crystal is itself among the listed phases, one from Alexandria."]}, "run_times": {"relaxation_and_ground_state": ["The learned potential PET-OMat, first guess at the structure, which DFT may not use (16 atoms): 13 s on 4 vCPUs (AMD EPYC).", "Our DFT code, r²SCAN single point, 5 runs (16 atoms, spin-polarised): from 45 s (36 k-points) to 3.2 min (196 k-points, light settings) on 4 vCPUs (Intel Xeon), summing to 10 min.", "Our DFT code, r²SCAN single point, 7 runs (spin-polarised): from 23 s (32 atoms, 100 k-points, light settings) to 4.9 min (16 atoms, 1,152 k-points) on 16 vCPUs, summing to 9.0 min.", "Our DFT code, r²SCAN relaxation (16 atoms, 196 k-points, spin-polarised, 4 steps): 58 s on 16 vCPUs (AMD EPYC).", "Our DFT code, r²SCAN single point (16 atoms, 196 k-points, light settings): 23 s on 4 vCPUs (Intel Xeon).", "Our DFT code, r²SCAN single point, 8 runs (32 atoms, spin-polarised): from 18 s (100 k-points, light settings) to 2.4 min (128 k-points, light settings) on 16 vCPUs, summing to 7.2 min.", "Our DFT code, r²SCAN relaxation (32 atoms, 100 k-points, spin-polarised, 4 steps): 86 s on 16 vCPUs (Intel Xeon).", "Our DFT code, r²SCAN single point with band energies (32 atoms, 576 k-points, bands at 65 k-points, spin-polarised): 1.8 min on 16 vCPUs (AMD EPYC).", "Our DFT code, r²SCAN single point with density of states (32 atoms, 49 k-points, 392-point k-mesh for the density of states, spin-polarised): 36 s on 16 vCPUs (AMD EPYC).", "Our DFT code, r²SCAN+SOC single point with density of states (32 atoms, 49 k-points, 392-point k-mesh for the density of states): 2.3 min on 16 vCPUs (AMD EPYC).", "Together these used 6.9 vCPU-hours."]}}